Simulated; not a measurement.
{"formula": "SrCuInS3", "space_group": "P2_1/m", "property": "spin–orbit splittings at the band edges", "method": {"name": "r²SCAN with spin–orbit coupling", "program": "dft", "known_error": "In our tests on 11 semiconductors with no atom heavier than tellurium, r²SCAN's split-off energies were typically 5% under the measured ones (in Carrier and Wei, arXiv:cond-mat/0403409), while its gaps are usually too narrow, and its spin splittings have had only one test against measurement (Sakano et al., arXiv:1205.3005)."}, "notes": ["The bands, and so the gap, were made self-consistent with spin–orbit coupling, with no atom moved.", "The crystal has an inversion, which with time reversal keeps every level twofold, so no band's spins are split.", "Coordinates of k are in the reciprocal axes of the conventional cell.", "The remaining notes are on the crystal's structure and ground state.", "r²SCAN puts Cu's and Ag's filled d levels too high, so such a compound's gap is typically 0.6 to 1.1 eV too narrow, and can close."], "structure": {"cell": {"a": 8.117, "b": 3.914, "c": 8.478, "beta": 104.28}, "sites": [["Sr", "2e", 0.1881, 0.25, 0.2435], ["Cu", "2e", 0.0696, 0.25, 0.5795], ["In", "2e", 0.667, 0.25, 0.1561], ["S", "2e", 0.1117, 0.25, 0.8631], ["S", "2e", 0.56, 0.25, 0.8422], ["S", "2e", 0.7754, 0.25, 0.4702]], "relaxed_in": "r²SCAN", "starting_structure": "a calculated one from the Open Quantum Materials Database"}, "values": {"r²SCAN_gap_without_the_coupling_eV": 0.98, "r²SCAN_gap_with_the_coupling_eV": 0.98, "valence_top_at": "zone-boundary point k = (0, 0, 0.5)", "conduction_bottom_at": "Γ", "valence_spin_splitting_meV": 0, "valence_spin_splitting_coefficient_α_eV_Å": 0, "conduction_spin_splitting_meV": 0, "conduction_spin_splitting_coefficient_α_eV_Å": 0}, "ground_state": {"method": "r²SCAN", "program": "dft", "energy_above_hull_meV_per_atom": 48, "magnetic_order": "none"}, "notes_on_the_results": {"notes": ["Without the coupling, neither edge is a threefold level that lies clear of the other bands, so no split-off energy is given."]}, "run_times": {"this_property": ["r²SCAN+SOC single point with band energies (12 atoms, 60 k-points, with a search for the band edges over many further k-points): 17 s on 16 vCPUs (AMD EPYC)."]}}